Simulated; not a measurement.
{"formula": "Na3N", "space_group": "Pm-3m", "property": "orbital make-up of the electronic states", "method": {"name": "r²SCAN+rVV10, with Löwdin's projections of the states", "program": "our DFT code", "known_error": "In our tests on 61 crystals, our DFT code and VASP agreed within 0.05 eV on a centre and 1 point on a share nine times in ten, but another choice of orbitals often changes a share by 10 to 60% of itself, and typically moves a centre by 0.1 eV, or by 0.3 for an early metal's d and 0.7 for a metal's p."}, "notes": ["Our DFT code projects the states on free atoms' orbitals, made orthogonal by Löwdin's method, and our own script averages over energy, so counts and shares are approximate.", "A shell's centre is the mean energy of the middle 80% of its filled states, over all its element's atoms, and its marks are the means around their 10% and 90% points. Its count includes its share of the bonds, so a formally empty shell has one too.", "What a shell has below the lowest energy that is counted, as in the 2s bands of N, O and F, is left out, so its count can be short.", "Energies are from the Fermi level, and states are counted down to −12 eV. A shell may have gaps between its marks, so its centre is a mean and needn't be a level. Weight in a distant band can pull a mark far out, and the centre too.", "Densities of states are of both spins, and are converged to about 5%, except beside narrow peaks and in dips. Those at the Fermi level are averaged over about 0.1 eV, so beside a steep edge they take in its tail.", "The rest of the states lies in shells that aren't named, such as most elements' outer s, or in no orbital, as between the atoms. Most metals' empty p shells aren't projected on, so their neighbours' counts and shares take in part of that weight."], "caution": "The crystal's structure or ground state is in some doubt; see the notes after the results.", "structure": {"cell": {"a": 4.698}, "sites": [["Na", "3c", 0, 0.5, 0.5], ["N", "1b", 0.5, 0.5, 0.5]], "relaxed_in": "r²SCAN+rVV10", "starting_structure": "a measured one from the Crystallography Open Database"}, "values": {"filled_shells": {"N 2p": {"electrons_per_atom": 4.6, "centre_eV": -0.48, "lower_mark_eV": -1.1, "upper_mark_eV": -0.1}}, "states_at_the_fermi_level_per_eV_per_atom": null, "mean_states_per_eV_per_atom_in_ranges_from_the_fermi_level": {"−1.5 to 0 eV": 1.0, "−0.3 to 0 eV": 1.62, "0 to 0.3 eV": 0.023, "0 to 1.5 eV": 0.096}, "shares_at_the_fermi_level_percent": {"N 2p": 93, "the rest": 7}, "states_at_the_fermi_level_per_eV_per_atom_of_its_element": null}, "ground_state": {"method": "r²SCAN+rVV10", "program": "our DFT code", "energy_above_hull_meV_per_atom": 260, "magnetic_order": "none"}, "notes_on_the_results": {"notes": ["No value is given for the states at the Fermi level, since the states vary too steeply with energy there for an average to describe them.", "Within 1.5 eV of the Fermi level the density of states, per eV and atom and averaged over about 0.1 eV, is highest (1.74) at −0.10 eV. It stays above half of that from −1.13 to −0.03 eV. Unaveraged, it is under 0.002, as in a gap or a very light band, from about −11.47 to −1.42 eV.", "The remaining notes are on the crystal's structure and ground state.", "The ground state's bands, in r²SCAN+rVV10, touch or overlap only slightly, and that functional can close a real gap."]}, "run_times": {"this_property": ["Our DFT code, r²SCAN+rVV10 single point with density of states (4 atoms, 8×8×8 k-mesh, 14×14×14 k-mesh for the density of states): 8 s on 4 vCPUs (AMD EPYC)."]}}